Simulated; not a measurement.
{"material": "amorphous HfSiO₄ on Si₃Ge", "family": "amorphous insulators on silicon, germanium and other cubic channels", "design": {"channel": "Si3Ge", "host": "Si", "guest": "Hf", "share": 0.5, "nitrogen": 0}, "what": "one periodic stack of amorphous HfSiO₄ and Si₃Ge(001), with two interfaces", "formula": "Hf20Ge24O96Si84", "method": "A stack is periodic, with two abrupt interfaces on Si₃Ge(001), and has no native oxide, interlayer, hydrogen or fixed charge. The insulator has just enough extra anions to take the electrons of the faces' cut bonds. The channel is an unstrained, ordered cell of eight atoms, and not a random alloy. The insulator was melted and quenched between the faces by the learned potential PET-MAD, with every mass set to 25 u, under restraints that keep the channel whole, its back bonds free of anions, the anions apart and the film unpolarised. Then r²SCAN relaxed it for up to about eight steps at one k-point, with the channel's inner planes held, and lined up the two sides by the potentials at their atoms. The insulator's edges are medians over 6 cells of the glass alone, which PET-MAD quenched and r²SCAN relaxed. They are from PBE0 with 1/ε∞ of exact exchange, in one snapshot of PET-MAD's zero-point and 300 K vibrations. The channel's edges are HSE06's at r²SCAN's lattice, with the valence edge raised as spin–orbit coupling raises r²SCAN's. The code is our DFT code, but for the channel's lattice and spin–orbit shift and the glass's ε∞, which are VASP's.", "check_against_measurements": {"summary": "This method failed its check, against internal photoemission from one group on 12 channels and photoemission from seven groups on silicon. Between channels, a change in the insulator's conduction edge over the channel's valence edge was 0.68 eV off (root mean square), where 0.5 was allowed and predicting no change gives 0.70. A change of insulator was 0.69 eV off for electrons, against 0.64, and 0.87 for holes, against 0.92. Without silica, both were about twice as far off as predicting no change. Against internal photoemission, the conduction edges of insulators other than silica lay 0.5 eV too low on silicon, on average, and 0.5 eV too high on germanium. Barriers for holes were 0.7 eV too high on average, and Al₂O₃'s and HfO₂'s on silicon 0.9 to 2.3 eV too high. Nine of the alloy channels weren't compared, SiGe among them. The channel's gap, which the barrier for electrons subtracts, is unchecked, as are the density, the permittivity and the bonds.", "properties": {}}, "caveats": ["The potential feels no long-range field, and it sets where the ions near the interface end up, and so the interface's dipole. Melting eight pairs again in r²SCAN moved their mean barriers by up to 0.7 eV, and the standard errors leave that out.", "A stack has a gap if r²SCAN gives it over 0.3 eV at its one k-point. The others are averaged in, and the mean is unsound if they are the majority.", "By our own rule, a cell is partly crystallised if its cations' strongest Bragg peak is over half a perfect crystal's. Glassy ones have 0.15 to 0.4 of it, and some lie between.", "The hybrid's gaps of these glasses can miss those of real films by about 2 eV either way. Silica's is 9.9 eV against a measured 8.9 (Afanas'ev and Stesmans, 2000)."], "against_photoemission": "This very pair wasn't compared. In the check's Si₀.₆Hf₀.₄O₂ on Si, the insulator's conduction edge over the channel's valence edge is 0.28 eV above one group's measured value, and the barrier for holes is 1.22 eV above one group's measured value. This design may miss by another amount.", "this_stack": {"electron_barrier_ev": 2.761, "hole_barrier_ev": 3.884, "r2scan_gap_at_one_k_point_ev": 1.045}, "mean_of_all_stacks": {"electron_barrier_ev": 2.419, "hole_barrier_ev": 4.226, "percent_with_a_gap": 80.0}, "partly_crystallised": false, "strongest_bragg_peak_of_the_cations": 0.166, "mean_atom_of_the_channel_faces": {"bonds_to_insulator_anions": 2.0, "bonds_to_insulator_cations": 0.0, "bonds_along_the_face": 0.0, "share_with_under_four_bonds": 0.0}, "largest_force_left_ev_angstrom": 0.037, "quench_ps": 13.8, "structure_from_learned_potential": {"lattice_angstrom": [[10.99, 0.0, 0.0], [0.0, 10.99, 0.0], [0.0, 0.0, 32.054]], "sites_fractional": [["Si", 0.9884, 0.9616, 0.4366], ["Si", 0.2742, 0.3178, 0.4333], ["Si", 0.9774, 0.484, 0.4289], ["Si", 0.2849, 0.7435, 0.4271], ["Si", 0.4638, 0.9768, 0.4267], ["Si", 0.7928, 0.2636, 0.4308], ["Si", 0.5028, 0.4914, 0.4245], ["Si", 0.7707, 0.7692, 0.4334], ["Ge", 0.1229, 0.3832, 0.3851], ["Si", 0.3606, 0.1345, 0.3919], ["Ge", 0.1271, 0.8574, 0.3909], ["Si", 0.394, 0.6248, 0.3807], ["Ge", 0.6408, 0.3649, 0.3882], ["Si", 0.8955, 0.1178, 0.3904], ["Ge", 0.6254, 0.8765, 0.3893], ["Si", 0.8727, 0.6291, 0.3883], ["Si", 0.0039, 0.247, 0.3437], ["Ge", 0.2444, 0.0008, 0.346], ["Si", 0.9995, 0.7465, 0.3441], ["Ge", 0.254, 0.5057, 0.3412], ["Si", 0.4986, 0.2466, 0.346], ["Ge", 0.7551, 0.0049, 0.3453], ["Si", 0.5092, 0.7564, 0.3412], ["Ge", 0.7519, 0.5018, 0.3434], ["Si", 0.1236, 0.1264, 0.3], ["Si", 0.3764, 0.3736, 0.3], ["Si", 0.1236, 0.6264, 0.3], ["Si", 0.3764, 0.8736, 0.3], ["Si", 0.6236, 0.1264, 0.3], ["Si", 0.8764, 0.3736, 0.3], ["Si", 0.6236, 0.6264, 0.3], ["Si", 0.8764, 0.8736, 0.3], ["Si", 0.9986, 0.0014, 0.2581], ["Si", 0.2514, 0.2486, 0.2581], ["Si", 0.9986, 0.5014, 0.2581], ["Si", 0.2514, 0.7486, 0.2581], ["Si", 0.4986, 0.0014, 0.2581], ["Si", 0.7514, 0.2486, 0.2581], ["Si", 0.4986, 0.5014, 0.2581], ["Si", 0.7514, 0.7486, 0.2581], ["Ge", 0.1236, 0.3736, 0.2152], ["Si", 0.3764, 0.1264, 0.2152], ["Ge", 0.1236, 0.8736, 0.2152], ["Si", 0.3764, 0.6264, 0.2152], ["Ge", 0.6236, 0.3736, 0.2152], ["Si", 0.8764, 0.1264, 0.2152], ["Ge", 0.6236, 0.8736, 0.2152], ["Si", 0.8764, 0.6264, 0.2152], ["Si", 0.9986, 0.2486, 0.1714], ["Ge", 0.2514, 0.0014, 0.1714], ["Si", 0.9986, 0.7486, 0.1714], ["Ge", 0.2514, 0.5014, 0.1714], ["Si", 0.4986, 0.2486, 0.1714], ["Ge", 0.7514, 0.0014, 0.1714], ["Si", 0.4986, 0.7486, 0.1714], ["Ge", 0.7514, 0.5014, 0.1714], ["Si", 0.1236, 0.1264, 0.1286], ["Si", 0.3764, 0.3736, 0.1286], ["Si", 0.1236, 0.6264, 0.1286], ["Si", 0.3764, 0.8736, 0.1286], ["Si", 0.6236, 0.1264, 0.1286], ["Si", 0.8764, 0.3736, 0.1286], ["Si", 0.6236, 0.6264, 0.1286], ["Si", 0.8764, 0.8736, 0.1286], ["Si", 0.0061, 0.9937, 0.0874], ["Si", 0.2466, 0.2547, 0.0868], ["Si", 0.0014, 0.498, 0.0852], ["Si", 0.2552, 0.7462, 0.0873], ["Si", 0.4969, 0.0013, 0.0844], ["Si", 0.7531, 0.2462, 0.0883], ["Si", 0.5003, 0.497, 0.0894], ["Si", 0.747, 0.7527, 0.0865], ["Ge", 0.1213, 0.3697, 0.0383], ["Si", 0.3743, 0.1386, 0.0449], ["Ge", 0.1269, 0.8604, 0.0434], ["Si", 0.3817, 0.6215, 0.0473], ["Ge", 0.622, 0.3671, 0.0483], ["Si", 0.8763, 0.1193, 0.0484], ["Ge", 0.6101, 0.8629, 0.0398], ["Si", 0.8821, 0.6338, 0.0466], ["Si", 0.0095, 0.2109, 0.002], ["Ge", 0.2375, 0.0158, 0.0046], ["Si", 0.9817, 0.7624, 0.9987], ["Ge", 0.2701, 0.4965, 0.999], ["Si", 0.4815, 0.2783, 0.002], ["Ge", 0.7665, 0.9793, 0.0046], ["Si", 0.5162, 0.7014, 0.9977], ["Ge", 0.7384, 0.5138, 0.011], ["O", 0.2131, 0.8122, 0.9026], ["O", 0.2451, 0.2917, 0.9253], ["O", 0.6046, 0.0489, 0.7203], ["O", 0.627, 0.6092, 0.9875], ["O", 0.1021, 0.0327, 0.5627], ["O", 0.6648, 0.8336, 0.689], ["O", 0.1488, 0.0601, 0.8878], ["Hf", 0.9434, 0.7516, 0.585], ["O", 0.7615, 0.8027, 0.846], ["O", 0.3588, 0.4946, 0.7965], ["O", 0.3755, 0.9506, 0.8303], ["Si", 0.4565, 0.8272, 0.8413], ["Hf", 0.4388, 0.9359, 0.5194], ["O", 0.9714, 0.8727, 0.7546], ["O", 0.6152, 0.5918, 0.5435], ["O", 0.0403, 0.5391, 0.4715], ["Hf", 0.3012, 0.0098, 0.7751], ["O", 0.1981, 0.5463, 0.536], ["O", 0.8914, 0.8781, 0.9953], ["Si", 0.5595, 0.1823, 0.7339], ["O", 0.3732, 0.8596, 0.4412], ["Si", 0.6455, 0.6266, 0.5917], ["Si", 0.1817, 0.5287, 0.4866], ["O", 0.5613, 0.311, 0.5291], ["O", 0.8654, 0.1033, 0.8813], ["O", 0.9298, 0.898, 0.6172], ["Si", 0.8834, 0.9926, 0.7517], ["O", 0.4074, 0.3808, 0.4331], ["Hf", 0.3383, 0.6782, 0.906], ["Si", 0.6988, 0.4133, 0.754], ["O", 0.9513, 0.1164, 0.7659], ["O", 0.3406, 0.9637, 0.7188], ["O", 0.3576, 0.8152, 0.6536], ["O", 0.2526, 0.6434, 0.4642], ["O", 0.5412, 0.2702, 0.6088], ["O", 0.5952, 0.0455, 0.5488], ["Hf", 0.4192, 0.3051, 0.9133], ["Si", 0.8802, 0.3648, 0.9348], ["Hf", 0.5047, 0.0752, 0.6068], ["Si", 0.7413, 0.6884, 0.8821], ["Hf", 0.7491, 0.9457, 0.8991], ["O", 0.8774, 0.6373, 0.8874], ["O", 0.6488, 0.4888, 0.7108], ["O", 0.8065, 0.4311, 0.9705], ["O", 0.8723, 0.8712, 0.447], ["Hf", 0.1914, 0.5207, 0.8069], ["O", 0.5062, 0.2622, 0.6959], ["Hf", 0.1673, 0.4342, 0.9003], ["Si", 0.282, 0.5291, 0.5772], ["O", 0.7082, 0.2143, 0.83], ["Hf", 0.9832, 0.5329, 0.7297], ["O", 0.94, 0.2349, 0.9561], ["O", 0.0292, 0.7091, 0.9562], ["O", 0.9452, 0.9007, 0.9091], ["O", 0.1635, 0.9633, 0.6617], ["O", 0.5092, 0.7761, 0.5089], ["Si", 0.3076, 0.9483, 0.6704], ["Si", 0.0604, 0.4961, 0.629], ["Hf", 0.0061, 0.0634, 0.9198], ["O", 0.3761, 0.0577, 0.6471], ["O", 0.3934, 0.3906, 0.9846], ["O", 0.5114, 0.3285, 0.8579], ["O", 0.4286, 0.9027, 0.5833], ["O", 0.6181, 0.0154, 0.8664], ["O", 0.5044, 0.0325, 0.4713], ["Si", 0.8813, 0.2858, 0.6147], ["O", 0.8436, 0.4423, 0.7544], ["Si", 0.4582, 0.3011, 0.5652], ["O", 0.5619, 0.8354, 0.8065], ["O", 0.7908, 0.3223, 0.8982], ["O", 0.0807, 0.6534, 0.7696], ["Si", 0.0669, 0.8012, 0.7845], ["O", 0.1965, 0.8662, 0.7806], ["Hf", 0.7116, 0.6738, 0.7095], ["O", 0.7289, 0.7164, 0.7679], ["O", 0.199, 0.4704, 0.6135], ["Si", 0.4153, 0.7736, 0.6093], ["Si", 0.1156, 0.9387, 0.5237], ["Hf", 0.69, 0.1902, 0.5304], ["O", 0.7818, 0.3088, 0.6519], ["O", 0.81, 0.2417, 0.5726], ["O", 0.2009, 0.147, 0.7895], ["O", 0.78, 0.6834, 0.5904], ["O", 0.3354, 0.6634, 0.589], ["O", 0.4278, 0.713, 0.9588], ["Si", 0.5944, 0.6602, 0.4994], ["Si", 0.8228, 0.2324, 0.8589], ["O", 0.094, 0.4129, 0.7649], ["O", 0.0411, 0.8156, 0.5369], ["O", 0.3165, 0.9911, 0.9586], ["O", 0.5361, 0.5606, 0.468], ["O", 0.3806, 0.4893, 0.8918], ["O", 0.4022, 0.6883, 0.8419], ["Hf", 0.0562, 0.2489, 0.7913], ["O", 0.6319, 0.6005, 0.8689], ["O", 0.0253, 0.7959, 0.8324], ["O", 0.3892, 0.4302, 0.5697], ["O", 0.3885, 0.1725, 0.5642], ["O", 0.0513, 0.9964, 0.481], ["O", 0.624, 0.4664, 0.7925], ["O", 0.097, 0.0991, 0.9821], ["O", 0.8829, 0.3774, 0.4441], ["O", 0.26, 0.9207, 0.5154], ["O", 0.5536, 0.7259, 0.6126], ["Hf", 0.5411, 0.1531, 0.8369], ["O", 0.9429, 0.2801, 0.8369], ["O", 0.5299, 0.2318, 0.9575], ["O", 0.1637, 0.6022, 0.8676], ["O", 0.7511, 0.1976, 0.4734], ["O", 0.6755, 0.2684, 0.7478], ["O", 0.1629, 0.3723, 0.8408], ["O", 0.7486, 0.032, 0.9536], ["O", 0.0559, 0.4728, 0.6787], ["Hf", 0.5024, 0.5052, 0.836], ["O", 0.878, 0.6495, 0.6986], ["Si", 0.7084, 0.8292, 0.7992], ["Hf", 0.0482, 0.0276, 0.6204], ["Hf", 0.6178, 0.3646, 0.6581], ["O", 0.4754, 0.1463, 0.7762], ["O", 0.6529, 0.0339, 0.6414], ["O", 0.7201, 0.7079, 0.4768], ["Hf", 0.0319, 0.7374, 0.8911], ["O", 0.7068, 0.7809, 0.9202], ["O", 0.9592, 0.4101, 0.6064], ["O", 0.4082, 0.1386, 0.8843], ["O", 0.8296, 0.0023, 0.7042], ["O", 0.2221, 0.387, 0.4762], ["O", 0.4492, 0.8444, 0.8922], ["O", 0.7686, 0.9551, 0.7832], ["O", 0.2315, 0.5553, 0.9492], ["Hf", 0.311, 0.9818, 0.8979], ["O", 0.0013, 0.4321, 0.9209], ["Si", 0.6902, 0.9797, 0.6863], ["O", 0.037, 0.6371, 0.6172], ["O", 0.6312, 0.5132, 0.6235], ["O", 0.9742, 0.184, 0.632]]}, "structure_after_r2scan": {"lattice_angstrom": [[10.99, 0.0, 0.0], [0.0, 10.99, 0.0], [0.0, 0.0, 32.054]], "sites_fractional": [["Si", 0.9819, 0.9651, 0.4337], ["Si", 0.2719, 0.3193, 0.4295], ["Si", 0.9724, 0.486, 0.4275], ["Si", 0.279, 0.7437, 0.4241], ["Si", 0.4566, 0.9789, 0.4258], ["Si", 0.7897, 0.2645, 0.428], ["Si", 0.4973, 0.4973, 0.4215], ["Si", 0.7643, 0.7737, 0.4311], ["Ge", 0.1179, 0.3855, 0.3838], ["Si", 0.3589, 0.1361, 0.3904], ["Ge", 0.1212, 0.8581, 0.3898], ["Si", 0.3891, 0.6273, 0.3781], ["Ge", 0.6371, 0.3676, 0.3876], ["Si", 0.8934, 0.1202, 0.3886], ["Ge", 0.6195, 0.8808, 0.3888], ["Si", 0.8687, 0.6316, 0.388], ["Si", 0.0027, 0.2473, 0.3423], ["Ge", 0.2436, 0.0002, 0.3453], ["Si", 0.9968, 0.7455, 0.3431], ["Ge", 0.252, 0.5046, 0.34], ["Si", 0.4976, 0.2476, 0.3451], ["Ge", 0.7539, 0.0047, 0.3445], ["Si", 0.5089, 0.7573, 0.3402], ["Ge", 0.7517, 0.5019, 0.3427], ["Si", 0.1236, 0.1264, 0.3], ["Si", 0.3764, 0.3736, 0.3], ["Si", 0.1236, 0.6264, 0.3], ["Si", 0.3764, 0.8736, 0.3], ["Si", 0.6236, 0.1264, 0.3], ["Si", 0.8764, 0.3736, 0.3], ["Si", 0.6236, 0.6264, 0.3], ["Si", 0.8764, 0.8736, 0.3], ["Si", 0.9986, 0.0014, 0.2581], ["Si", 0.2514, 0.2486, 0.2581], ["Si", 0.9986, 0.5014, 0.2581], ["Si", 0.2514, 0.7486, 0.2581], ["Si", 0.4986, 0.0014, 0.2581], ["Si", 0.7514, 0.2486, 0.2581], ["Si", 0.4986, 0.5014, 0.2581], ["Si", 0.7514, 0.7486, 0.2581], ["Ge", 0.1236, 0.3736, 0.2152], ["Si", 0.3764, 0.1264, 0.2152], ["Ge", 0.1236, 0.8736, 0.2152], ["Si", 0.3764, 0.6264, 0.2152], ["Ge", 0.6236, 0.3736, 0.2152], ["Si", 0.8764, 0.1264, 0.2152], ["Ge", 0.6236, 0.8736, 0.2152], ["Si", 0.8764, 0.6264, 0.2152], ["Si", 0.9986, 0.2486, 0.1714], ["Ge", 0.2514, 0.0014, 0.1714], ["Si", 0.9986, 0.7486, 0.1714], ["Ge", 0.2514, 0.5014, 0.1714], ["Si", 0.4986, 0.2486, 0.1714], ["Ge", 0.7514, 0.0014, 0.1714], ["Si", 0.4986, 0.7486, 0.1714], ["Ge", 0.7514, 0.5014, 0.1714], ["Si", 0.1236, 0.1264, 0.1286], ["Si", 0.3764, 0.3736, 0.1286], ["Si", 0.1236, 0.6264, 0.1286], ["Si", 0.3764, 0.8736, 0.1286], ["Si", 0.6236, 0.1264, 0.1286], ["Si", 0.8764, 0.3736, 0.1286], ["Si", 0.6236, 0.6264, 0.1286], ["Si", 0.8764, 0.8736, 0.1286], ["Si", 0.0049, 0.9948, 0.087], ["Si", 0.2459, 0.2557, 0.0862], ["Si", 0.0003, 0.4994, 0.0847], ["Si", 0.2536, 0.7477, 0.0868], ["Si", 0.4969, 0.0016, 0.0842], ["Si", 0.752, 0.2474, 0.0881], ["Si", 0.4998, 0.497, 0.0887], ["Si", 0.7464, 0.7533, 0.0864], ["Ge", 0.12, 0.3721, 0.0368], ["Si", 0.3756, 0.1408, 0.044], ["Ge", 0.1263, 0.8632, 0.0419], ["Si", 0.3804, 0.6226, 0.0466], ["Ge", 0.6234, 0.3685, 0.0466], ["Si", 0.875, 0.1208, 0.0476], ["Ge", 0.6108, 0.8646, 0.039], ["Si", 0.8807, 0.6355, 0.0456], ["Si", 0.0081, 0.2123, 0.0012], ["Ge", 0.2372, 0.0201, 0.0042], ["Si", 0.9801, 0.7654, 0.9978], ["Ge", 0.2714, 0.4971, 0.998], ["Si", 0.482, 0.2806, 0.0006], ["Ge", 0.7672, 0.9804, 0.0042], ["Si", 0.5163, 0.7027, 0.9979], ["Ge", 0.7381, 0.5169, 0.0095], ["O", 0.2157, 0.8135, 0.9007], ["O", 0.249, 0.2936, 0.9218], ["O", 0.6091, 0.0536, 0.7173], ["O", 0.6242, 0.6088, 0.9855], ["O", 0.0855, 0.031, 0.5607], ["O", 0.6672, 0.8357, 0.6885], ["O", 0.148, 0.0621, 0.8855], ["Hf", 0.9369, 0.7439, 0.5803], ["O", 0.7651, 0.8053, 0.8446], ["O", 0.3546, 0.5048, 0.7952], ["O", 0.3799, 0.9549, 0.8288], ["Si", 0.4623, 0.8333, 0.841], ["Hf", 0.4264, 0.9506, 0.5206], ["O", 0.9781, 0.8793, 0.7536], ["O", 0.5963, 0.6016, 0.5393], ["O", 0.0366, 0.5384, 0.4702], ["Hf", 0.3042, 0.0074, 0.7733], ["O", 0.2004, 0.5428, 0.5332], ["O", 0.8918, 0.8817, 0.9913], ["Si", 0.5601, 0.1847, 0.7319], ["O", 0.3638, 0.8626, 0.4367], ["Si", 0.6391, 0.6182, 0.5872], ["Si", 0.1793, 0.5276, 0.4839], ["O", 0.5585, 0.295, 0.5273], ["O", 0.8648, 0.1048, 0.8807], ["O", 0.9272, 0.8846, 0.6151], ["Si", 0.8886, 0.9979, 0.7511], ["O", 0.4037, 0.3851, 0.4299], ["Hf", 0.3426, 0.682, 0.9058], ["Si", 0.6925, 0.4199, 0.7495], ["O", 0.9548, 0.1232, 0.7641], ["O", 0.3346, 0.9513, 0.7171], ["O", 0.352, 0.8006, 0.6515], ["O", 0.2468, 0.6431, 0.461], ["O", 0.5292, 0.2522, 0.607], ["O", 0.6062, 0.034, 0.5477], ["Hf", 0.4231, 0.3087, 0.9116], ["Si", 0.8811, 0.3673, 0.9336], ["Hf", 0.5205, 0.0578, 0.6063], ["Si", 0.7452, 0.6885, 0.8797], ["Hf", 0.749, 0.9463, 0.8991], ["O", 0.8813, 0.6373, 0.8844], ["O", 0.6456, 0.4913, 0.7048], ["O", 0.8083, 0.4421, 0.9672], ["O", 0.865, 0.8768, 0.4444], ["Hf", 0.1874, 0.5249, 0.8054], ["O", 0.5016, 0.2621, 0.6942], ["Hf", 0.1699, 0.4369, 0.8987], ["Si", 0.281, 0.5134, 0.5744], ["O", 0.7094, 0.2172, 0.8284], ["Hf", 0.9821, 0.5377, 0.7276], ["O", 0.937, 0.237, 0.9554], ["O", 0.0287, 0.7111, 0.9551], ["O", 0.9463, 0.9031, 0.9073], ["O", 0.1707, 0.9626, 0.6552], ["O", 0.4984, 0.7916, 0.5042], ["Si", 0.3105, 0.9372, 0.6681], ["Si", 0.0564, 0.4903, 0.626], ["Hf", 0.0074, 0.0652, 0.9187], ["O", 0.3954, 0.0393, 0.6472], ["O", 0.3937, 0.3919, 0.9823], ["O", 0.5116, 0.3314, 0.8549], ["O", 0.4318, 0.8881, 0.5823], ["O", 0.6221, 0.0161, 0.8639], ["O", 0.493, 0.0364, 0.4706], ["Si", 0.8753, 0.2785, 0.6128], ["O", 0.8358, 0.4554, 0.7504], ["Si", 0.4524, 0.2769, 0.562], ["O", 0.5655, 0.841, 0.8051], ["O", 0.7923, 0.3255, 0.8965], ["O", 0.0785, 0.6575, 0.7679], ["Si", 0.068, 0.804, 0.7843], ["O", 0.1999, 0.8651, 0.7818], ["Hf", 0.7136, 0.6765, 0.7089], ["O", 0.7333, 0.7216, 0.7667], ["O", 0.1943, 0.4598, 0.6107], ["Si", 0.4165, 0.7592, 0.6082], ["Si", 0.1041, 0.94, 0.5211], ["Hf", 0.6923, 0.1804, 0.5272], ["O", 0.7712, 0.3026, 0.6483], ["O", 0.8088, 0.2356, 0.5697], ["O", 0.205, 0.1465, 0.7853], ["O", 0.7758, 0.6699, 0.5848], ["O", 0.3448, 0.6427, 0.5877], ["O", 0.4312, 0.7197, 0.9579], ["Si", 0.5809, 0.674, 0.4957], ["Si", 0.8238, 0.2337, 0.8579], ["O", 0.0897, 0.4156, 0.7629], ["O", 0.0311, 0.8143, 0.5325], ["O", 0.3111, 0.9954, 0.9569], ["O", 0.525, 0.5734, 0.4638], ["O", 0.3837, 0.4935, 0.8898], ["O", 0.4093, 0.6938, 0.8416], ["Hf", 0.0627, 0.2525, 0.7909], ["O", 0.6373, 0.6006, 0.8647], ["O", 0.0227, 0.7983, 0.8315], ["O", 0.3748, 0.4015, 0.5653], ["O", 0.3939, 0.1406, 0.5577], ["O", 0.0428, 0.0008, 0.4786], ["O", 0.6132, 0.4743, 0.7866], ["O", 0.095, 0.1008, 0.9806], ["O", 0.8785, 0.3782, 0.442], ["O", 0.2492, 0.9249, 0.5137], ["O", 0.5562, 0.7145, 0.6141], ["Hf", 0.5431, 0.154, 0.8354], ["O", 0.9445, 0.279, 0.8353], ["O", 0.5316, 0.2346, 0.9559], ["O", 0.1635, 0.6034, 0.8653], ["O", 0.7486, 0.1934, 0.4698], ["O", 0.6748, 0.2739, 0.7448], ["O", 0.1642, 0.3731, 0.8383], ["O", 0.7394, 0.0311, 0.9529], ["O", 0.0516, 0.4769, 0.6761], ["Hf", 0.5014, 0.5093, 0.834], ["O", 0.8794, 0.6571, 0.6965], ["Si", 0.7123, 0.8341, 0.7983], ["Hf", 0.0395, 0.0195, 0.619], ["Hf", 0.609, 0.3613, 0.6542], ["O", 0.4783, 0.1459, 0.774], ["O", 0.6702, 0.0286, 0.6391], ["O", 0.711, 0.716, 0.4746], ["Hf", 0.0336, 0.7397, 0.8907], ["O", 0.7089, 0.7784, 0.9181], ["O", 0.955, 0.4016, 0.6049], ["O", 0.4125, 0.1408, 0.8831], ["O", 0.8366, 0.004, 0.7032], ["O", 0.2193, 0.3867, 0.4727], ["O", 0.4523, 0.8518, 0.8916], ["O", 0.7727, 0.9596, 0.7817], ["O", 0.2343, 0.557, 0.9475], ["Hf", 0.3115, 0.9864, 0.8967], ["O", 0.0043, 0.4293, 0.9185], ["Si", 0.6982, 0.9803, 0.6858], ["O", 0.0338, 0.6283, 0.6104], ["O", 0.6214, 0.494, 0.6133], ["O", 0.9651, 0.1755, 0.6307]]}, "definitions": "The barrier for holes is the channel's valence edge less the insulator's, and that for electrons is the insulator's conduction edge less the channel's. By our own rule, the glass's valence edge passes over one filled level for every 20 anions, which in oxides usually puts it 0.2 to 0.7 eV under the highest, and with nitrogen can put it further. Its conduction edge passes over up to as many empty levels that are spread over fewer than ten atoms.", "run_times": ["r²SCAN and HSE06 on the channel's crystal in our DFT code (8 atoms): 120 s on 16 vCPUs (Intel Xeon).", "melt, quench and vibrations of the glass with PET-MAD, 6 runs (108 atoms): 848 to 2,033 s each on 4 vCPUs (AMD EPYC, Intel Xeon).", "r²SCAN relaxation of the glass in our DFT code, 6 runs (108 atoms): 125 to 521 s each on 16 vCPUs (AMD EPYC, Intel Xeon).", "levels of the glass in our DFT code, once with HSE06 and twice with dielectric-dependent PBE0, 6 runs (108 atoms): 339 to 556 s each on 16 vCPUs (AMD EPYC).", "melt and quench of the insulator on the channel with PET-MAD, 10 runs (224 atoms): 1,033 to 1,814 s each on 16 vCPUs (AMD EPYC).", "r²SCAN relaxation of the stack in our DFT code, 10 runs (224 atoms): 149 to 433 s each on 16 vCPUs (AMD EPYC, Intel Xeon)."]}